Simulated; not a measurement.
{"material": "amorphous Ga₈Se₆₂S₃₀", "nominal_atomic_percent": {"Ga": 8.0, "S": 30.0, "Se": 62.0}, "how_its_cells_were_made": "A learned potential (a NEP) cooled 6 melts of about 100 atoms (starting temperature 1200 K) at 0.7 K/ps, under 0.3 GPa, and another, PET-MAD, annealed them. VASP, in r²SCAN+rVV10 without spin, then relaxed each glass's atoms and volume at 0 K. The melts were cooled under a load, which was chosen to bring six trial glasses near their measured densities. So fast a quench leaves more disorder than a real glass has, and the composition may really crystallise or unmix.", "cells": 6, "density": {"method": "The volume that VASP's r²SCAN+rVV10 gave after the learned potential's quench.", "known_error": "It was about 4% under the measured density in 32 chalcogenide glasses and films.", "g_per_cm3": 3.69}, "thermal_conductivity": {"method": "Calculated by the harmonic theory of Allen and Feldman, in r²SCAN+rVV10 without spin, by our plane-wave PAW DFT code. That relaxed each cell's atoms again at its volume, to 0.003 eV/Å, and found its force constants by perturbation theory, at 420 eV and Γ. They were interpolated to 4×4×4 wavevectors, with the long-ranged forces of the Born charges. Those forces are left out in cells 1, 3, 4, 5 and 6, where the filled and empty levels at that k-point, which may be a defect's, lie within 0.5 eV, and the levels there are smeared by 0.05 eV. A mode's diffusivity sums its couplings to the others by the heat flux, and we gave that sum's delta function a Gaussian's standard deviation of 0.41 to 0.43 meV, which is four spacings of the lower half of the modes. The modes have Bose–Einstein statistics, and the structure is frozen at every temperature. Anharmonicity, the long free paths of sound waves, any electrons' heat and a film's interfaces are left out.", "known_error": "It usually reads low, and it failed its check on changes. For about 35 chalcogenide glasses and films at room temperature, it gave a median of about 0.75 of the measured value, and 0.6 to 1.15 for eight in ten. Most bulk selenides read about 0.7, as did Ge₂Sb₂Te₅, the best-measured film, while one laboratory's films and two Te-rich glasses mostly read high. It followed the changes among bulk Ge–Ga–Se glasses, but among like tellurides it did worse than assuming none. Other temperatures are unchecked, and many such glasses soften or crystallise below 600 K.", "numerical_tests": "In tests on about ten chalcogenide cells, another k-point moved the value at 300 K by up to 4%, and the recommended 500 eV by about 1% at most. Leaving out the Born charges' forces lowered it by 2 to 6%. VASP's force constants, with our own sum, gave 7% more in one cell. Twice the atoms moved GeSe₂'s by −1 ± 3%.", "cautions": ["Some of these results are doubtful; see the notes after them."], "at_300_k_w_per_m_k": 0.139, "its_standard_error_over_the_cells": 0.004, "by_cell_at_300_k_w_per_m_k": {"1": 0.139, "2": 0.128, "3": 0.141, "4": 0.136, "5": 0.156, "6": 0.136}, "thermal_diffusivity_at_300_k_mm2_per_s": 0.104, "by_temperature_w_per_m_k": {"100 K": 0.129, "150 K": 0.135, "200 K": 0.137, "250 K": 0.139, "300 K": 0.139, "400 K": 0.14, "500 K": 0.14, "600 K": 0.141}, "notes_on_the_results": {"cautions": ["In cell 4, some interpolated modes away from Γ are imaginary, and are left out.", "Cell 5: It had an imaginary mode of 3.6 cm⁻¹ at Γ, and was pushed along that and relaxed again.", "Cell 6: It had an imaginary mode of 11.7 cm⁻¹ at Γ, and was pushed along that and relaxed again."]}}, "minimum_thermal_conductivity": {"method": "Cahill and Pohl's formula, for comparison, with the speeds of sound from Voigt's averages of VASP's r²SCAN+rVV10 elastic constants. For those a learned potential proposed how the ions follow a strain.", "known_error": "It reads high. For about 35 chalcogenides, the value at 300 K was a median 1.3 times the measured one, and 1.1 to 2.1 for eight in ten. Such cells' Young's moduli average about 14% under the measured ones, so the speeds are probably a little low.", "longitudinal_and_transverse_speeds_km_per_s": [2.22, 1.2], "at_300_k_w_per_m_k": 0.27, "at_high_temperature_w_per_m_k": 0.27}, "thermodynamics": {"method": "Our harmonic sums over the same r²SCAN+rVV10 modes of our DFT code, at constant volume.", "known_error": "They weren't checked against measurements. They leave out anharmonicity, expansion, the glass transition and the configurational entropy.", "heat_capacity_j_per_g_k": {"100 K": 0.253, "150 K": 0.306, "200 K": 0.335, "250 K": 0.351, "300 K": 0.362, "400 K": 0.373, "500 K": 0.378, "600 K": 0.381}, "vibrational_entropy_at_300_k_j_per_k_and_mole_of_atoms": 40.0, "zero_point_energy_mev_per_atom": 30.4}, "vibrations": {"method": "Our sums over the same harmonic r²SCAN+rVV10 modes and Allen–Feldman diffusivities of our DFT code, with the cells pooled. A participation ratio is 1 where all atoms share a mode's energy equally.", "known_error": "They weren't checked against measurements. In four cells of various glasses, VASP's wavenumbers agreed within about 5 cm⁻¹ (root mean square). So small a cell describes the lowest band poorly, and overstates a localised mode's participation ratio.", "columns": ["per cent of the modes", "their mean diffusivity in mm²/s", "per cent of the conductivity at 300 K", "their mean participation ratio at Γ", "per cent of the infrared intensity at Γ, by the Born charges of cell 2"], "by_wavenumber_per_cm": {"0 to 50": [17.9, 0.279, 51.6, 0.41, 2.2], "50 to 100": [23.1, 0.147, 34.7, 0.41, 7.2], "100 to 150": [15.6, 0.062, 9.7, 0.27, 10.2], "150 to 200": [7.6, 0.018, 1.3, 0.1, 8.2], "200 to 250": [9.7, 0.01, 0.9, 0.08, 12.9], "250 to 300": [8.5, 0.009, 0.7, 0.08, 11.6], "300 to 350": [7.8, 0.009, 0.6, 0.06, 19.9], "350 to 400": [7.9, 0.008, 0.5, 0.05, 23.9], "400 to 450": [0.7, 0.001, 0.0, 0.02, 1.0], "450 to 500": [1.0, 0.001, 0.0, 0.02, 1.8], "500 to 550": [0.3, 0.0, 0.0, 0.02, 1.0]}}, "run_times": ["r²SCAN+rVV10 relaxation, perturbation theory and Allen–Feldman sums in our DFT code, 5 runs (100 atoms): 2,597 to 6,892 s each on 16 vCPUs (AMD EPYC).", "r²SCAN+rVV10 relaxation, perturbation theory with a field and Allen–Feldman sums in our DFT code (100 atoms): 3,069 s on 16 vCPUs (AMD EPYC)."]}